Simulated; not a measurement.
{"formula": "Rb3SrCu2Cl9", "space_group": "P-3m1", "property": "magnetic ground state among collinear orders", "method": {"name": "r²SCAN+rVV10", "program": "dft", "known_error": "On insulators without a U in our tests, it told rightly whether a magnet has a net moment or is an antiferromagnet in 124 of 135, missed measured ordered moments by 0.4 μB on average, and gave an order to 9 of 22 that really have none. Its competing phases and elements may have used any of our builds. Put on one zero, their energies agreed within 0.13 meV per atom in nine of ten, but about one magnetic run in fifty ended in another state."}, "notes": ["The moments are spins alone, and a site's is that within a sphere whose radius is about 0.4 of its atom's shortest bond.", "A label such as Cl1 counts that element's sites, in the structure's order.", "Without a U, the gap in r²SCAN+rVV10 of a compound with moments on an open d shell can be several times too narrow."], "caution": "Some of these results are doubtful; see the notes after them.", "structure": {"cell": {"a": 7.105, "c": 8.949}, "sites": [["Rb", "1a", 0, 0, 0], ["Rb", "2d", "1/3", "2/3", 0.3123], ["Sr", "1b", 0, 0, 0.5], ["Cu", "2d", "1/3", "2/3", 0.8507], ["Cl", "3e", 0.5, 0, 0], ["Cl", "6i", 0.1766, 0.8234, 0.6929]], "relaxed_in": "r²SCAN+rVV10", "starting_structure": "a calculated one from the Alexandria database"}, "values": {"magnetic_order": "antiferromagnetic", "kind_of_order_is_decided_in_this_method": true, "net_moment_μB_per_formula_unit": 0.0, "site_moments_μB": {"Cu": [0.52, -0.52], "Cl1": [0.11, -0.11, 0.0], "Cl2": [0.06, -0.06, 0.03, -0.03]}, "list_of_orders": [{"order": "the ground state's order (spins opposed in 1/3 of the Cu–Cu pairs at 4.91 Å, 2/3 at 7.12 Å and 1/3 at 7.47 Å)", "energy_meV_per_magnetic_atom": -4.5}, {"order": "spins opposed in 1/3 of the Cu–Cu pairs at 4.91 Å, 2/3 at 7.12 Å and 2/3 at 7.47 Å", "energy_meV_per_magnetic_atom": -4.2}, {"order": "spins opposed in none of the Cu–Cu pairs at 4.91 Å, none at 7.12 Å and all at 7.47 Å", "energy_meV_per_magnetic_atom": -0.9}, {"order": "parallel spins", "energy_meV_per_magnetic_atom": 0}, {"order": "spins opposed in all of the Cu–Cu pairs at 4.91 Å, none at 7.12 Å and all at 7.47 Å (0.2 μB on Cu)", "energy_meV_per_magnetic_atom": 72}]}, "ground_state": {"method": "r²SCAN+rVV10", "program": "dft", "energy_above_hull_meV_per_atom": 69}, "notes_on_the_results": {"notes": ["By their coarse meshes of k-points, the list's energies can be several meV off.", "Spins are opposed in 1/3 of the Cu–Cu pairs at 4.90 Å. The spins form (100) layers 2.0 to 4.1 Å apart, two up and two down. The pairs that Cl bridges at over 140° are Cu–Cl–Cu at 4.90 Å (180°), 1/3 opposed.", "This is the lowest state found from ten collinear starts. The list's distances and energies, per Cu, are from rougher runs with fewer k-points, on the structure relaxed from parallel spins. With the two compared states relaxed and with the full k-points, this state lies 12.3 meV per Cu below parallel spins. The list leaves out further states, from +26 up. In the list, the states at 0 and +72 are metals.", "In its magnetic order, a distortion strains the crystal by up to 1.2% and shifts atoms by up to 0.05 Å, which is averaged out in the structure that is given. Before that averaging, Cu has 6 Cl (1 at 2.33, 3 at 2.42 and 2 at 2.46 Å)."]}}